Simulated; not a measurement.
{"material": "amorphous Ti₀.₇Hf₀.₃O₂ on Ge", "family": "amorphous insulators on silicon, germanium and other cubic channels", "design": {"channel": "Ge", "host": "Ti", "guest": "Hf", "share": 0.3, "nitrogen": 0}, "what": "one cell of amorphous Ti₀.₇Hf₀.₃O₂", "formula": "Hf10Ti24O68", "method": "Quenched from the melt with the learned potential PET-MAD, which also gave the vibrations, and relaxed with its cell in r²SCAN (our DFT code). The gap with vibrations is from one snapshot, so its difference from the gap at rest is noisy. A gap is at Γ. It passes over one filled level for every 20 anions, and up to as many empty ones that are spread over fewer than ten atoms. The number of empty levels that are passed over is 1 in r²SCAN, 0 in HSE06, and in dielectric-dependent PBE0 1 at rest and 1 in the snapshot. So those four gaps may not all end on the same level. With no empty level passed over in each, and the same filled ones, the gaps would be 3.32, 4.52, 4.88 and 4.63 eV. Our DFT code is version 0.2.0, and VASP is version 6.6.1, in our patched build r10. PET-MAD gives forces in two ways, as the gradient of its energy and by a quicker direct prediction, which needn't agree with it. This cell was quenched with the gradient, and the glasses in the method's own check against measurements with the direct forces. The optical permittivity is from r²SCAN in VASP.", "check_against_measurements": {"summary": "This method failed its check, against internal photoemission from one group on 12 channels and photoemission from seven groups on silicon. Between channels, a change in the insulator's conduction edge over the channel's valence edge was 0.68 eV off (root mean square), where 0.5 was allowed and predicting no change gives 0.70. A change of insulator was 0.69 eV off for electrons, against 0.64, and 0.87 for holes, against 0.92. Without silica, both were about twice as far off as predicting no change. Against internal photoemission, the conduction edges of insulators other than silica lay 0.5 eV too low on silicon, on average, and 0.5 eV too high on germanium. Barriers for holes were 0.7 eV too high on average, and Al₂O₃'s and HfO₂'s on silicon 0.9 to 2.3 eV too high. Nine of the alloy channels weren't compared, SiGe among them. The channel's gap, which the barrier for electrons subtracts, is unchecked, as are the density, the permittivity and the bonds.", "properties": {}}, "caveats": ["By our own rule, a cell is partly crystallised if its cations' strongest Bragg peak is over half a perfect crystal's. Glassy ones have 0.15 to 0.4 of it, and some lie between.", "The hybrid's gaps of these glasses can miss those of real films by about 2 eV either way. Silica's is 9.9 eV against a measured 8.9 (Afanas'ev and Stesmans, 2000)."], "quench_ps": 14.7, "partly_crystallised": false, "density_g_cm3": 5.146, "optical_permittivity_zz": 4.807, "gap_ev": {"r2scan": 3.387, "hse06": 4.518, "dielectric_dependent_pbe0": 4.946, "dielectric_dependent_pbe0_with_vibrations": 4.702}, "cations": {"Hf": {"anions_around": 6.2, "median_bond_angstrom": 2.1}, "Ti": {"anions_around": 5.292, "median_bond_angstrom": 1.914}}, "largest_force_left_ev_angstrom": 0.019, "structure_from_learned_potential": {"lattice_angstrom": [[10.931, 0.0, 0.0], [0.0, 10.931, 0.0], [0.0, 0.0, 10.931]], "sites_fractional": [["O", 0.2701, 0.2397, 0.7836], ["O", 0.5771, 0.5592, 0.7748], ["O", 0.8657, 0.6046, 0.074], ["O", 0.0103, 0.5425, 0.2709], ["Ti", 0.0473, 0.5311, 0.9005], ["O", 0.5408, 0.2221, 0.7368], ["O", 0.0935, 0.5174, 0.7266], ["O", 0.9268, 0.2628, 0.0802], ["O", 0.7324, 0.495, 0.254], ["Ti", 0.3194, 0.0348, 0.074], ["Hf", 0.7647, 0.544, 0.8305], ["Hf", 0.0665, 0.4323, 0.4041], ["O", 0.4903, 0.4685, 0.307], ["O", 0.9499, 0.082, 0.5247], ["Hf", 0.7449, 0.7749, 0.6013], ["O", 0.6259, 0.4838, 0.5057], ["O", 0.194, 0.1465, 0.0415], ["Hf", 0.325, 0.2982, 0.5076], ["Ti", 0.1074, 0.939, 0.2519], ["O", 0.3618, 0.1342, 0.5752], ["O", 0.3762, 0.2391, 0.339], ["O", 0.0244, 0.9023, 0.3879], ["O", 0.5664, 0.7599, 0.6031], ["O", 0.7566, 0.2963, 0.4496], ["Ti", 0.0444, 0.9196, 0.5515], ["O", 0.1026, 0.6144, 0.0369], ["Ti", 0.6414, 0.394, 0.3377], ["Ti", 0.7665, 0.4181, 0.5764], ["O", 0.7478, 0.3731, 0.7312], ["O", 0.4101, 0.4479, 0.9152], ["O", 0.2902, 0.8961, 0.9978], ["O", 0.8743, 0.8015, 0.2061], ["O", 0.7551, 0.1156, 0.6423], ["O", 0.2492, 0.4276, 0.378], ["Ti", 0.0712, 0.2194, 0.1559], ["Hf", 0.4889, 0.5747, 0.6115], ["O", 0.9316, 0.4504, 0.5351], ["Hf", 0.3782, 0.8296, 0.5558], ["Ti", 0.3349, 0.404, 0.2365], ["Ti", 0.4879, 0.5923, 0.9301], ["Ti", 0.2669, 0.7102, 0.1048], ["O", 0.5851, 0.1165, 0.4164], ["Ti", 0.8231, 0.2915, 0.9596], ["O", 0.7041, 0.924, 0.0372], ["O", 0.7739, 0.8384, 0.7783], ["Ti", 0.9898, 0.6592, 0.1639], ["Ti", 0.3143, 0.7899, 0.8285], ["Ti", 0.7035, 0.5624, 0.099], ["Ti", 0.7523, 0.8211, 0.335], ["O", 0.3117, 0.5711, 0.1928], ["O", 0.048, 0.2704, 0.3082], ["O", 0.8444, 0.1599, 0.8526], ["O", 0.9438, 0.8977, 0.9881], ["O", 0.7345, 0.9189, 0.4868], ["O", 0.6867, 0.6723, 0.9456], ["O", 0.3829, 0.7816, 0.1994], ["O", 0.5857, 0.003, 0.8178], ["O", 0.6637, 0.2061, 0.9705], ["O", 0.6161, 0.741, 0.281], ["O", 0.1485, 0.7849, 0.8221], ["O", 0.1252, 0.7866, 0.1816], ["O", 0.0068, 0.2611, 0.7258], ["Ti", 0.9224, 0.1238, 0.6905], ["Hf", 0.7642, 0.0994, 0.4414], ["O", 0.1496, 0.3955, 0.9033], ["Ti", 0.9923, 0.6016, 0.6124], ["O", 0.2037, 0.349, 0.137], ["O", 0.706, 0.4361, 0.9899], ["O", 0.0132, 0.9886, 0.7279], ["O", 0.4951, 0.7823, 0.8864], ["O", 0.7802, 0.0044, 0.2763], ["O", 0.4145, 0.6708, 0.445], ["O", 0.2514, 0.0191, 0.2419], ["O", 0.5333, 0.5928, 0.0975], ["O", 0.4776, 0.0639, 0.1728], ["O", 0.9587, 0.7839, 0.6217], ["O", 0.1995, 0.8819, 0.552], ["O", 0.3649, 0.9246, 0.727], ["O", 0.4081, 0.1374, 0.9535], ["O", 0.4321, 0.3177, 0.1096], ["Hf", 0.9732, 0.8321, 0.8256], ["Ti", 0.6455, 0.8494, 0.8983], ["O", 0.3519, 0.6873, 0.6925], ["O", 0.3944, 0.4241, 0.6089], ["O", 0.1532, 0.3273, 0.5581], ["O", 0.8078, 0.7085, 0.4361], ["Ti", 0.6688, 0.1433, 0.794], ["O", 0.4233, 0.9319, 0.4176], ["Ti", 0.5524, 0.2032, 0.1], ["Ti", 0.4646, 0.6592, 0.2798], ["Ti", 0.1421, 0.3439, 0.7285], ["Hf", 0.4024, 0.1066, 0.7525], ["O", 0.9113, 0.4292, 0.8961], ["O", 0.0051, 0.0467, 0.1726], ["O", 0.9317, 0.6485, 0.8302], ["O", 0.3246, 0.6601, 0.9522], ["Hf", 0.3023, 0.306, 0.9684], ["O", 0.0964, 0.6032, 0.4966], ["O", 0.795, 0.5933, 0.6491], ["Ti", 0.4452, 0.0777, 0.3465], ["Ti", 0.8504, 0.9455, 0.1192], ["O", 0.6395, 0.2649, 0.2229]]}, "structure_after_r2scan": {"lattice_angstrom": [[11.016, 0.136, -0.129], [0.136, 10.744, -0.177], [-0.129, -0.177, 10.97]], "sites_fractional": [["O", 0.2643, 0.2343, 0.7904], ["O", 0.5736, 0.5626, 0.782], ["O", 0.8984, 0.5682, 0.0573], ["O", 0.0219, 0.5559, 0.28], ["Ti", 0.0298, 0.5245, 0.9199], ["O", 0.5343, 0.2314, 0.746], ["O", 0.0918, 0.5131, 0.745], ["O", 0.9284, 0.267, 0.0845], ["O", 0.738, 0.5019, 0.2414], ["Ti", 0.3179, 0.0275, 0.0804], ["Hf", 0.7631, 0.5453, 0.8245], ["Hf", 0.0757, 0.4423, 0.4123], ["O", 0.4955, 0.47, 0.2976], ["O", 0.9436, 0.0738, 0.5239], ["Hf", 0.7437, 0.7817, 0.6006], ["O", 0.632, 0.496, 0.4923], ["O", 0.1909, 0.1395, 0.0466], ["Hf", 0.3288, 0.298, 0.5113], ["Ti", 0.1106, 0.9407, 0.2642], ["O", 0.3656, 0.1327, 0.5791], ["O", 0.3726, 0.2381, 0.3407], ["O", 0.0142, 0.8894, 0.385], ["O", 0.5674, 0.7652, 0.6064], ["O", 0.7607, 0.2991, 0.4368], ["Ti", 0.039, 0.9152, 0.5483], ["O", 0.1136, 0.6169, 0.0386], ["Ti", 0.6496, 0.4006, 0.3247], ["Ti", 0.7696, 0.4246, 0.5648], ["O", 0.7381, 0.3785, 0.7118], ["O", 0.4031, 0.431, 0.9176], ["O", 0.2845, 0.8849, 0.0032], ["O", 0.8551, 0.7795, 0.1906], ["O", 0.7488, 0.1201, 0.6369], ["O", 0.2559, 0.4364, 0.3849], ["Ti", 0.0705, 0.2192, 0.1636], ["Hf", 0.4966, 0.5784, 0.6081], ["O", 0.9362, 0.457, 0.5354], ["Hf", 0.375, 0.8347, 0.5558], ["Ti", 0.3347, 0.4039, 0.2417], ["Ti", 0.4791, 0.5728, 0.929], ["Ti", 0.2666, 0.7132, 0.0994], ["O", 0.5844, 0.1203, 0.409], ["Ti", 0.8187, 0.2941, 0.9654], ["O", 0.704, 0.9423, 0.0362], ["O", 0.7759, 0.8462, 0.7769], ["Ti", 0.9949, 0.6584, 0.1622], ["Ti", 0.3138, 0.7887, 0.8261], ["Ti", 0.7126, 0.5771, 0.0907], ["Ti", 0.7512, 0.8141, 0.3346], ["O", 0.3176, 0.5692, 0.1851], ["O", 0.0528, 0.275, 0.3161], ["O", 0.8408, 0.1652, 0.8498], ["O", 0.9465, 0.8915, 0.9942], ["O", 0.7279, 0.9192, 0.4815], ["O", 0.714, 0.6877, 0.951], ["O", 0.3778, 0.7838, 0.204], ["O", 0.5838, 0.0071, 0.8088], ["O", 0.6595, 0.2097, 0.9679], ["O", 0.6113, 0.7402, 0.284], ["O", 0.1497, 0.7891, 0.8145], ["O", 0.1246, 0.7907, 0.1825], ["O", 0.999, 0.2631, 0.7089], ["Ti", 0.9152, 0.1242, 0.6905], ["Hf", 0.7614, 0.0999, 0.4392], ["O", 0.1333, 0.3828, 0.9156], ["Ti", 0.9946, 0.601, 0.6276], ["O", 0.2006, 0.3474, 0.1459], ["O", 0.7032, 0.4456, 0.9828], ["O", 0.0098, 0.9899, 0.7299], ["O", 0.5001, 0.7895, 0.8912], ["O", 0.7875, 0.9986, 0.2774], ["O", 0.4141, 0.6714, 0.4451], ["O", 0.2546, 0.0204, 0.2483], ["O", 0.543, 0.5963, 0.0882], ["O", 0.4769, 0.0569, 0.1726], ["O", 0.9551, 0.7839, 0.6231], ["O", 0.1978, 0.892, 0.5414], ["O", 0.3596, 0.9248, 0.7297], ["O", 0.4026, 0.1264, 0.9578], ["O", 0.427, 0.3097, 0.1135], ["Hf", 0.9731, 0.8351, 0.8265], ["Ti", 0.6461, 0.8532, 0.8972], ["O", 0.3554, 0.6873, 0.6884], ["O", 0.4173, 0.4206, 0.6028], ["O", 0.162, 0.3377, 0.5668], ["O", 0.8076, 0.7043, 0.4357], ["Ti", 0.6653, 0.1486, 0.7897], ["O", 0.4284, 0.9309, 0.4216], ["Ti", 0.55, 0.1946, 0.0953], ["Ti", 0.4628, 0.6595, 0.2813], ["Ti", 0.1354, 0.3409, 0.7352], ["Hf", 0.4042, 0.1069, 0.7559], ["O", 0.8986, 0.4149, 0.8793], ["O", 0.0077, 0.0444, 0.1814], ["O", 0.9338, 0.6476, 0.8286], ["O", 0.3276, 0.6571, 0.946], ["Hf", 0.2904, 0.2957, 0.977], ["O", 0.1054, 0.6056, 0.5209], ["O", 0.7911, 0.5993, 0.6496], ["Ti", 0.4437, 0.0741, 0.3442], ["Ti", 0.8474, 0.9395, 0.1207], ["O", 0.6416, 0.2635, 0.214]]}, "run_times": ["r²SCAN and HSE06 on the channel's crystal in our DFT code (8 atoms): 44 s on 16 vCPUs (Intel Xeon).", "melt and quench of the insulator on the channel with PET-MAD, 10 runs (233 atoms): 431 to 1,116 s each on 16 vCPUs (AMD EPYC, Intel Xeon).", "r²SCAN relaxation of the stack in our DFT code, 10 runs (233 atoms): 306 to 516 s each on 16 vCPUs (AMD EPYC, Intel Xeon).", "melt, quench and vibrations of the glass with PET-MAD, on its energy's gradient, 6 runs (102 atoms): 4,078 to 4,319 s each on 4 vCPUs (AMD EPYC).", "r²SCAN relaxation of the glass in our DFT code, 6 runs (102 atoms): 180 to 432 s each on 16 vCPUs (AMD EPYC).", "levels of the glass in our DFT code, once with HSE06 and twice with dielectric-dependent PBE0, 6 runs (102 atoms): 377 to 1,117 s each on 16 vCPUs (AMD EPYC, Intel Xeon)."]}